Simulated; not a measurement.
{"material": "monolayer Bi₂Te₃ on Sb(0001)", "family": "contacts to monolayer semiconductors", "design": {"channel": "Bi2Te3", "contact": "Sb", "face": null}, "system": "monolayer Bi₂Te₃ on Sb(0001)", "channel": "Bi₂Te₃", "contact": "Sb", "contact_structure": "arsenic type", "contact_face": "(0001)", "method": "One unstrained sheet on a slab of the contact, relaxed in r²SCAN+rVV10 by our DFT code, with 0.1 eV of Gaussian smearing, from a structure that the learned potential PET-MAD had chosen and relaxed. The Fermi level and the electrostatic potential are from r²SCAN+rVV10 single points in our DFT code. The work of separation is from r²SCAN+rVV10 single points on the whole and its two parts, in our DFT code. The free sheet's HSE06 band edges, from our DFT code, with spin–orbit shifts from HSE06 runs with and without the coupling in our DFT code, are placed by the electrostatic potential at the sheet's innermost atoms. The values are the cells' weighted mean. The check against measurements used spin–orbit shifts from r²SCAN+rVV10 in VASP, and wasn't repeated with the shifts that are used here.", "check_against_measurements": {"summary": "Against published spectra of 18 monolayers on clean conductors (such as those of Bruix et al.), hole barriers were 0.20 eV off (root mean square, and 0.64 at worst), and the change from one channel to another 0.13 eV off, while three monolayer transistors' electron barriers (Xing et al. and Liu et al.) were 0.16 to 0.63 eV under the calculated ones. The change from one contact to another is much less sure: in those spectra it was 0.23 eV off, no better than predicting no change (0.20), and in devices, mostly of thicker flakes that were calculated as one sheet, it was 0.34 eV off against 0.42, a gain that rests on one laboratory's series, with only 5 of 14 large calculated changes measured at half their size or more. One more measured contact gave no result, as its relaxation didn't settle. A later comparison, with one spectrum each of MoSSe, WSSe, PtTe₂, phosphorene, arsenene and PbI₂ (such as that of Sakano et al.), was worse: their hole barriers were 0.38 eV off (0.73 for phosphorene), and a change of channel 0.41 eV, against 0.73 for predicting none. Beyond those, only the dichalcogenides of Mo and W, PtSe₂, InSe and GaSe were compared. The other properties, the metallic compounds and most of the other contacts weren't.", "properties": {"electron barrier": {"bar": "missed, with an error of 0.23 eV in a change of contact in spectra, against 0.20 for predicting no change, though it met the bar in devices and, over all the spectra, for a change of channel", "least_change_taken_as_resolved": "0.45 eV"}, "hole barrier": {"bar": "missed, with an error of 0.23 eV in a change of contact in spectra, against 0.20 for predicting no change, though it met the bar in devices and, over all the spectra, for a change of channel", "least_change_taken_as_resolved": "0.45 eV"}}, "failed": {"a barrier's change between two contacts, against spectra": "an error in a change of 0.23 eV, against a bar of 0.40 and 0.20 for predicting no change, though it beat that against devices"}}, "limits": "This is an ideal, clean and static contact to an undoped sheet, unlike a metal that is evaporated straight onto one. The free sheet's edges are moved rigidly, which leaves out the contact's screening of the gap and the mixing of their states. Barriers read from transistors can be far lower. Only pure Fe, Co and Ni have spin, and no charge density wave is looked for, though a contact's free top layer can relax into one. The sheet can shift one thin slab's work function by up to about 0.3 eV.", "caution": "Some of these results are doubtful; see the notes after them.", "definitions": "The electron barrier is the sheet's conduction edge less the Fermi level, and the hole barrier the Fermi level less its valence edge. The spacing is between the two facing planes of atoms. The work of separation parts the two without letting either relax.", "free_sheet": {"structure": "quintuple layer", "lattice_A": [4.372, 4.372], "ionisation_energy_eV": 5.577, "electron_affinity_eV": 5.139}, "values": {"electron_barrier_eV": -0.779, "hole_barrier_eV": 1.217, "work_function_of_slab_underside_eV": 4.393, "vacuum_level_change_on_adding_sheet_eV": -0.013, "rigid_work_of_separation_J_per_m2": 0.406, "spacing_between_outer_planes_A": 2.565}, "cells": [{"contact_thickness": "6 planes", "contact_strains": [0.0103, 0.0103], "area_A2": 16.55, "weight": 0.5, "values": {"electron_barrier_eV": -0.776, "hole_barrier_eV": 1.214, "work_function_of_slab_underside_eV": 4.401, "vacuum_level_change_on_adding_sheet_eV": -0.019, "rigid_work_of_separation_J_per_m2": 0.405, "spacing_between_outer_planes_A": 2.565}, "largest_force_eV_per_A": 0.002, "structure_from_learned_potential": {"cell_A": [[4.372, 0.0, 0.0], [-2.186, 3.786, 0.0], [0.0, 0.0, 33.4]], "symbols": ["Bi", "Bi", "Te", "Te", "Te", "Sb", "Sb", "Sb", "Sb", "Sb", "Sb"], "positions_A": [[-0.006, 2.508, 24.674], [0.003, 5.039, 20.553], [2.184, 3.778, 22.581], [-0.001, 2.516, 18.801], [-0.009, 5.036, 26.4], [-0.004, -0.006, 16.153], [2.181, 1.256, 14.669], [0.0, 2.524, 12.337], [-2.186, 3.786, 10.85], [2.186, 1.262, 8.486], [0.0, 2.524, 7.0]]}, "structure_after_dft": {"cell_A": [[4.372, 0.0, 0.0], [-2.186, 3.786, 0.0], [0.0, 0.0, 33.4]], "symbols": ["Bi", "Bi", "Te", "Te", "Te", "Sb", "Sb", "Sb", "Sb", "Sb", "Sb"], "positions_A": [[-0.002, 2.519, 24.578], [-0.002, 5.043, 20.481], [2.184, 3.781, 22.513], [-0.002, 2.519, 18.74], [-0.002, 5.043, 26.284], [-0.001, -0.002, 16.176], [2.185, 1.26, 14.683], [0.0, 2.524, 12.393], [-2.186, 3.786, 10.912], [2.186, 1.262, 8.619], [0.0, 2.524, 7.13]]}}, {"contact_thickness": "8 planes", "contact_strains": [0.0103, 0.0103], "area_A2": 16.55, "weight": 0.5, "values": {"electron_barrier_eV": -0.782, "hole_barrier_eV": 1.22, "work_function_of_slab_underside_eV": 4.385, "vacuum_level_change_on_adding_sheet_eV": -0.007, "rigid_work_of_separation_J_per_m2": 0.407, "spacing_between_outer_planes_A": 2.564}, "largest_force_eV_per_A": 0.009, "structure_from_learned_potential": {"cell_A": [[4.372, 0.0, 0.0], [-2.186, 3.786, 0.0], [0.0, 0.0, 37.256]], "symbols": ["Bi", "Bi", "Te", "Te", "Te", "Sb", "Sb", "Sb", "Sb", "Sb", "Sb", "Sb", "Sb"], "positions_A": [[0.006, 2.53, 28.53], [-0.005, 5.054, 24.409], [2.186, 3.798, 26.437], [-0.005, 2.53, 22.658], [0.005, 5.058, 30.256], [-0.002, -0.002, 20.003], [2.184, 1.259, 18.515], [0.0, 2.524, 16.189], [-2.186, 3.786, 14.706], [2.186, 1.262, 12.326], [0.0, 2.524, 10.842], [-2.186, 3.786, 8.486], [2.186, 1.262, 7.0]]}, "structure_after_dft": {"cell_A": [[4.372, 0.0, 0.0], [-2.186, 3.786, 0.0], [0.0, 0.0, 37.256]], "symbols": ["Bi", "Bi", "Te", "Te", "Te", "Sb", "Sb", "Sb", "Sb", "Sb", "Sb", "Sb", "Sb"], "positions_A": [[-0.0, 2.527, 28.391], [-0.0, 5.051, 24.295], [2.186, 3.788, 26.326], [-0.0, 2.526, 22.554], [-0.0, 5.051, 30.095], [-0.0, 0.001, 19.99], [2.186, 1.263, 18.497], [0.0, 2.524, 16.209], [-2.186, 3.786, 14.723], [2.186, 1.262, 12.449], [0.0, 2.524, 10.967], [-2.186, 3.786, 8.68], [2.186, 1.262, 7.192]]}}], "notes_on_the_results": {"notes": ["in the slab's own method the sheet's conduction edge lies at +0.01 eV from the Fermi level, so with 0.1 eV of smearing electrons enter that band and hold the Fermi level there; the electron barrier uses HSE06's edge with its spin–orbit shift, which lies at −0.79 eV from that one", "a negative electron barrier means that there is none, and its size is overstated, by up to 0.79 eV, since in the slab's own method, which has no spin–orbit coupling, that band begins to fill so much later"]}, "run_times": ["starting structure from the learned potential PET-MAD, 2 runs (11 to 13 atoms): 15 to 17 s each on 16 vCPUs (AMD EPYC, Intel Xeon).", "r²SCAN+rVV10 relaxation in our DFT code, 2 runs (11 to 13 atoms): 42 to 51 s each on 16 vCPUs (AMD EPYC).", "r²SCAN+rVV10 single point in our DFT code, 2 runs (11 to 13 atoms): 28 to 49 s each on 16 vCPUs (AMD EPYC, Intel Xeon).", "r²SCAN+rVV10 single points on the whole and its two parts in our DFT code, 2 runs (11 to 13 atoms): 28 to 33 s each on 16 vCPUs (AMD EPYC).", "HSE06 run on the free sheet of Bi₂Te₃ for its spin–orbit shifts, without the coupling, started from r²SCAN, in our DFT code (5 atoms): 61 s on 16 vCPUs (Intel Xeon).", "HSE06 run on the free sheet of Bi₂Te₃ for its spin–orbit shifts, with the coupling, started from r²SCAN, in our DFT code (5 atoms): 1,877 s on 16 vCPUs (Intel Xeon)."]}